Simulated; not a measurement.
{"formula": "Ba2YInSe5", "space_group": "Cmc2_1", "property": "each d shell's own U and V, and the gap and moments with them", "method": {"name": "linear response for U and V in r²SCAN, starting from the crystal as relaxed in r²SCAN+rVV10", "program": "dft", "settings": {"element": "Y"}, "run_in": "r²SCAN+U+V", "as_run": ["The DFT code calculated U and V by linear response in r²SCAN, without spin and with no atom moved, and repeated that until they were self-consistent."], "by_quantity": ["band gap: r²SCAN with its own U and V"], "in_general": "U, the repulsion within a d shell, and V, that with the ligands' p shells, come from their occupations' response to shifted levels, self-consistently in r²SCAN, on the ground state's structure and magnetic order. A U belongs to its functional and orbitals, here the 2+ ions'. Gaps missed measured ones by 0.4 eV on average in chlorides, bromides and chalcogenides, and 1 in oxides. MnF₂'s is over 3 eV too narrow. The DFT code calculates the states, their responses and each U and V. Our own scripts take means, gaps and orbitals' shares from its outputs, and the middle of any V that it gives only as a range.", "caveats": ["U and V are calculated, but the orbitals on which they act were chosen here partly for giving gaps nearer to some measured ones, perhaps including this crystal's."]}, "notes": ["The DFT code calculated U and V by linear response in r²SCAN, without spin and with no atom moved, and repeated that until they were self-consistent."], "structure": {"cell": {"a": 4.27, "b": 18.811, "c": 13.322}, "sites": [["Ba", "4a", 0, 0.1172, 0], ["Ba", "4a", 0, 0.1325, 0.3679], ["Y", "4a", 0, 0.2107, 0.6639], ["In", "4a", 0, 0.4482, 0.2449], ["Se", "4a", 0, 0.05, 0.6314], ["Se", "4a", 0, 0.291, 0.0238], ["Se", "4a", 0, 0.3129, 0.3127], ["Se", "4a", 0, 0.3568, 0.6813], ["Se", "4a", 0, 0.4948, 0.9163]], "relaxed_in": "r²SCAN+rVV10", "starting_structure": "a measured one from the Crystallography Open Database"}, "values": {"mean_U_by_linear_response_in_r²SCAN_in_eV": 2.62, "mean_V_to_the_ligands_by_linear_response_in_r²SCAN_in_eV": 0.4, "band_gap_by_r²SCAN+U+V_in_eV": 1.62, "band_gap_by_r²SCAN+U_with_its_own_U_and_no_V_in_eV": 1.61, "largest_moment_of_an_atom_by_r²SCAN+U+V_in_μB": 0}, "notes_on_the_results": {"notes": ["U: Y 2.62 eV. V: Y–Se 0.61 eV at 2.76 Å and 0.21 eV at 3.06 Å, with 0.32 to 0.47 eV at lengths between.", "Raising the d levels of one Y atom drives electrons out of its shell at 0.271 per eV with the potential held, and at 0.163 once the other electrons have responded. U is roughly the difference of those two rates' reciprocals.", "Occupations of the natural d orbitals, out of 1: Y, 1.26 electrons, 0.21 × 2, 0.07 × 3 of each spin.", "Band gap: U and V give 1.62 eV, the same U alone gives 1.61 eV, and plain r²SCAN gives 1.60 eV.", "Within 0.3 eV of the k-mesh's band edges, the valence band is 95% Se p, and the conduction band 29% Se p and 70% other orbitals. Here d is counted on the 2+ ions' orbitals, and the other orbitals are all the rest, such as s bands and the other cations' empty shells."]}, "run_times": {"this_calculation": ["r²SCAN+U+V self-consistent Hubbard parameters by DFPT with ground states and bands (18 atoms, 5 k-points, 5-point q-mesh): 6.5 min on 32 vCPUs (AMD EPYC)."]}}